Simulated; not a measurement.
{"formula": "Na2Tl3InBr6", "space_group": "C2/m", "property": "electric field gradients and quadrupole couplings", "method": {"name": "r²SCAN+rVV10", "program": "dft", "known_error": "In our tests on 74 crystals, 83 quadrupole couplings of various elements lay typically 10% from the measured ones, and within 25% four times in five, though small ones can be far off."}, "notes": ["The gradients are for atoms at rest. Vzz is the tensor's principal value of largest size. A coupling is the size of eQVzz/h, for the isotope's tabulated quadrupole moment Q (Stone, IAEA, INDC(NDS)-0833, 2021). A site's number counts its element's sites in the structure's order.", "Spin–orbit coupling is left out, which can move the gradients at and beside Tl and In. In our tests it moved some heavy elements' by next to nothing, and Bi's in Bi₂Se₃ by over half.", "We haven't compared a gradient at Tl1 and Tl2 with measurement, so the known error doesn't cover it.", "The remaining notes are on the crystal's structure and ground state.", "Without spin–orbit coupling, the gap in r²SCAN+rVV10 of a halide of Tl or Pb is typically about 10% too narrow.", "With spin–orbit coupling a gap in r²SCAN+rVV10 is usually too narrow, so it needn't be nearer the real one than the gap without."], "caution": "Some of these results are doubtful; see the notes after them.", "structure": {"cell": {"a": 19.611, "b": 4.432, "c": 9.134, "beta": 103.24}, "sites": [["Na", "4i", 0.3269, 0, 0.1591], ["Tl", "2a", 0, 0, 0], ["Tl", "4i", 0.3388, 0, 0.669], ["In", "2c", 0, 0, 0.5], ["Br", "4i", 0.1733, 0, 0.6124], ["Br", "4i", 0.1736, 0, 0.069], ["Br", "4i", 0.4805, 0, 0.2427]], "relaxed_in": "r²SCAN+rVV10", "starting_structure": "a calculated one from the Alexandria database"}, "values": {"sites": {"Na": {"Vzz_1e21_V_per_m2": -0.31, "asymmetry": 0.49, "isotope": "23Na", "quadrupole_coupling_size_MHz": 0.781, "highest_NQR_line_MHz": 0.406}, "Tl1": {"Vzz_1e21_V_per_m2": 7.38, "asymmetry": 0.49}, "Tl2": {"Vzz_1e21_V_per_m2": -4.05, "asymmetry": 0.9}, "In": {"Vzz_1e21_V_per_m2": 3.19, "asymmetry": 0.37, "isotope": "115In", "quadrupole_coupling_size_MHz": 59.5, "highest_NQR_line_MHz": 9.8}, "Br1": {"Vzz_1e21_V_per_m2": 3.41, "asymmetry": 0.36, "Vzz_axis": "along its bonds to In and Tl", "isotope": "79Br", "quadrupole_coupling_size_MHz": 25.5, "highest_NQR_line_MHz": 13.0}, "Br2": {"Vzz_1e21_V_per_m2": 1.79, "asymmetry": 0.76, "Vzz_axis": "at 65° to its shortest bond (to Na)", "isotope": "79Br", "quadrupole_coupling_size_MHz": 13.4, "highest_NQR_line_MHz": 7.29}, "Br3": {"Vzz_1e21_V_per_m2": -2.35, "asymmetry": 0.61, "Vzz_axis": "towards a neighbouring Na", "isotope": "79Br", "quadrupole_coupling_size_MHz": 17.5, "highest_NQR_line_MHz": 9.31}}}, "ground_state": {"method": "r²SCAN+rVV10", "program": "dft", "energy_above_hull_meV_per_atom": 41, "magnetic_order": "none"}, "notes_on_the_results": {"notes": ["By Löwdin's projections, Br1's p orbital along the axis of Vzz holds 1.77 electrons, and the two across it 1.85 each on average; Br2's p orbital along the axis of Vzz holds 1.84 electrons, and the two across it 1.86 each on average; Br3's p orbital along the axis of Vzz holds 1.85 electrons, and the two across it 1.77 each on average. These counts move charge from anions to cations, so they compare only between sites with like neighbours, and to about 0.03 electron. In our tests an imbalance of under 0.2 electron followed the gradient poorly.", "Where the asymmetry is near 1, Vzz's sign and axis say little."]}, "run_times": {"this_property": ["r²SCAN+rVV10 single point with electric field gradients (12 atoms, 108 k-points): 6 s on 16 vCPUs (AMD EPYC).", "r²SCAN+rVV10 single point (12 atoms, 108 k-points): 15 s on 16 vCPUs (Intel Xeon).", "Together these used 5.6 vCPU-minutes."]}}